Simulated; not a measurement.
{"subject": "Diffusion of P along the Σ5 (210)[001] symmetric tilt boundary of W (bcc)", "series": ["Solutes and the host's own atoms diffusing along the Σ5 (210)[001] symmetric tilt boundary of W (bcc), in which the moving element changes", "Diffusion of P along grain boundaries of W (bcc), in which the boundary changes", "Diffusion of P along the Σ5 (210)[001] symmetric tilt boundary of metals, in which the host changes"], "method": "Plane-wave PAW r²SCAN, at a cutoff of 330 eV, with no spin–orbit coupling, zero-point energy, tunnelling or entropy. The periodic cell has 146 sites and one defect, 7.1 Å from its images. Its size is fixed, as are the atoms at its second boundary, 13.2 Å away. The perfect crystal's cell has 128 sites, and meshes that are about as dense. A learned potential proposed the defect's forms and the hops between them, some of several atoms at once, within about 4.5 Å of the boundary. An optimiser of ours then relaxed on r²SCAN's forces the forms that might be lowest, and the forms and saddles of the lowest routes, aiming at 0.03 eV/Å, on 4 k-points and with a Gaussian smearing of 0.25 eV. Those runs had no spin. It passed by those of the host's hops that the potential, corrected by the case's DFT results, put about 0.3 eV or more under their route's top. For some lesser hop it found only a path that stays under the route's top, and no saddle. Hops in which atoms pass from site to site in a ring round the cell were left out. Each relaxed hop was traced from end to end, in steps that move no atom by more than about 1 Å, so a short one may have no points but its ends and its top. No frequencies were calculated. Each energy is a single point on 24 k-points, with a search for lower electronic states, extrapolated from a smearing of 0.15 eV. There the program solves a few k-points and interpolates to the rest, and the search's trials take a coarser mesh. The other methods are such single points on r²SCAN's deciding structures, on 24 k-points, scaled to their own volume of W: PBEsol (330 eV, lengths × 0.9952) and RPBE (330 eV, lengths × 1.0091). Lengths, charges and moments are r²SCAN's. A route is a chain of hops that carries P on without end, at least partly along the named direction, and its migration barrier is its highest point over that defect's lowest form. A guest and its vacancy or extra atom travel together, within about half the cell's width, so routes on which they part are left out. Each activation energy counts from the lowest state in its own cell, so where the boundary binds the mover it can have a higher one than the crystal and still carry more. An activation energy adds the cost of forming that defect from the lowest state of P in the same cell, with the host's atoms taken from or given to the perfect crystal.", "known_errors": "In random cases without a gap, a second search, twice as hard and on another potential, changed the easiest direction's value by 0.03 eV on average (2% of the mean value), and by over 0.1 eV in 4 of 32, and the other direction's by 0.02 eV on average (1% of the mean value), and by over 0.1 eV in 3 of 32. In tests, mostly of metals' grain boundaries, a new search in a cell of about twice the area changed the easiest direction's value by 0.15 eV on average (8% of the mean value), and by over 0.1 eV in 7 of 12, and the other direction's by 0.13 eV on average (6% of the mean value), and by over 0.1 eV in 3 of 11. One ordered boundary or interface at 0 K isn't a real one, which is more disordered and has many routes.", "lab_check": "This sort missed its lab check, of activation energies in metals. Differences between guests in one metal were off by 0.41 eV, or 148% of their measured size. Differences between metals' self-diffusion were off by 0.50 eV, or 54% of their measured size. Most guests' measurements are of the triple product, which includes segregation, and were compared with the route's top over the guest in the perfect crystal. The median of three of our higher-energy boundaries stood for a polycrystal. Each was taken in its easiest direction, though a real polycrystal needs the harder ones too.", "clean_boundary": {"method": "r²SCAN", "crystal": "bcc", "sigma": 5, "disorientation_deg": 36.87, "energy_J_m2": 2.856, "excess_volume_A": 0.3, "work_of_separation_J_m2": 5.21, "roomiest_hole_radius_A": 2.09, "roomiest_hole_radius_in_the_bulk_A": 1.77, "repeat_in_coincidence_cells": 4, "found_by": "A search of 7,752 trials on interatomic potentials, ranked by the learned PET-MAD, varied the grains' slide, the boundary's number of atoms and its repeat, at the crystal's composition. r²SCAN relaxed the lowest candidates, and this is the lowest of those that ended soundly, or the simplest that ties with it. Another form lies within 3% of its energy."}, "doubts": ["Some of these results are doubtful; see the notes after them."], "in_the_perfect_crystal": [{"defect": "P on a site", "searched": {"PET-MAD": {"starts": 5, "forms": 1}, "r²SCAN": {"forms": 1}}, "forms": [{"form": "A", "P": {"neighbours_A": {"W": [2.73, 2.73, 2.73, 2.73, 2.74, 2.74, 2.74, 2.74, 3.17, 3.17, 3.17, 3.17, 3.17, 3.17]}, "next_atom_beyond_those_A": 4.47, "Voronoi_volume_A3": 15.8, "from_the_nearest_W_site_A": 0.0, "Bader_charge_e": -0.93}, "over_the_lowest_form_eV": {"r²SCAN": 0.0}}], "lowest_form_over_the_lowest_state_of_P_here_eV": {"r²SCAN": 0.0, "PBEsol": 0.0, "RPBE": 0.0}}, {"defect": "P in place of W, with one W vacancy", "searched": {"PET-MAD": {"starts": 25, "forms": 5, "paths": 16}, "r²SCAN": {"forms": 2, "paths": 2, "further_tops_looked_at": 1}}, "forms": [{"form": "A", "P": {"neighbours_A": {"W": [2.55, 2.55, 2.56, 2.77, 2.78, 2.78, 3.06, 3.06, 3.07]}, "next_atom_beyond_those_A": 3.51, "Voronoi_volume_A3": 18.5, "from_the_nearest_W_site_A": 0.76, "Bader_charge_e": -0.84}, "emptiest_W_site_before_it_was_emptied": {"neighbours_A": {"W": [2.74, 2.74, 2.74, 2.74, 2.74, 2.74, 2.74, 2.74, 3.17, 3.17, 3.17, 3.17, 3.17, 3.17]}, "next_atom_beyond_those_A": 4.48, "Voronoi_volume_A3": 15.9}, "nearest_atom_to_that_site_now_A": 1.98, "P_to_that_A": 1.98, "over_the_lowest_form_eV": {"r²SCAN": 0.0}}, {"form": "B", "P": {"neighbours_A": {"W": [2.62, 2.62, 2.62, 2.62, 2.85, 2.85, 2.85, 2.85, 3.16, 3.16, 3.17, 3.17, 3.37]}, "next_atom_beyond_those_A": 4.31, "Voronoi_volume_A3": 16.2, "from_the_nearest_W_site_A": 0.2, "Bader_charge_e": -1.0}, "emptiest_W_site_before_it_was_emptied": {"neighbours_A": {"W": [2.74, 2.74, 2.74, 2.74, 2.74, 2.74, 2.74, 2.74, 3.17, 3.17, 3.17, 3.17, 3.17, 3.17]}, "next_atom_beyond_those_A": 4.48, "Voronoi_volume_A3": 15.9}, "nearest_atom_to_that_site_now_A": 2.71, "P_to_that_A": 2.97, "over_the_lowest_form_eV": {"r²SCAN": 0.35}}], "lowest_form_over_the_lowest_state_of_P_here_eV": {"r²SCAN": 2.92, "PBEsol": 2.92, "RPBE": 2.63}, "main_hops": [{"hop": 1, "between_forms": ["B", "B"], "atoms_that_move_A": [["P", 2.77]], "P_at_the_top": {"neighbours_A": {"W": [2.29, 2.29, 2.29, 2.29]}, "next_atom_beyond_those_A": 3.54, "Voronoi_volume_A3": 18.7, "Bader_charge_e": -0.77}, "top_over_its_two_ends_eV": {"r²SCAN": [0.85, 0.85]}, "top_over_the_lowest_form_eV": {"r²SCAN": 1.2}}, {"hop": 2, "between_forms": ["A", "B"], "atoms_that_move_A": [["W", 2.7]], "W_at_the_top": {"neighbours_A": {"P": [2.6], "W": [2.64, 2.64, 2.73, 2.74, 2.74]}, "next_atom_beyond_those_A": 3.16, "Voronoi_volume_A3": 19.4, "Bader_charge_e": 0.22}, "top_over_its_two_ends_eV": {"r²SCAN": [2.14, 1.8]}, "top_over_the_lowest_form_eV": {"r²SCAN": 2.14}}], "lowest_route_in_any_direction": {"hops_in_a_repeat": 5, "repeat_A": 3.17, "highest_hop": 2, "migration_barrier_eV": {"r²SCAN": 2.14, "PBEsol": 1.92, "RPBE": 1.93}}}, {"defect": "P as an interstitial, or on a site beside an interstitial W atom", "searched": {"PET-MAD": {"starts": 35, "forms": 1, "paths": 33}, "r²SCAN": {"forms": 1, "paths": 1, "further_tops_looked_at": 1}}, "forms": [{"form": "A", "P": {"neighbours_A": {"W": [2.13, 2.13, 2.32, 2.32, 2.32, 2.32]}, "next_atom_beyond_those_A": 3.57, "Voronoi_volume_A3": 11.4, "from_the_nearest_W_site_A": 1.58, "Bader_charge_e": -1.2}, "over_the_lowest_form_eV": {"r²SCAN": 0.0}}], "lowest_form_over_the_lowest_state_of_P_here_eV": {"r²SCAN": 4.43, "PBEsol": 4.66, "RPBE": 4.18}, "main_hops": [{"hop": 1, "between_forms": ["A", "A"], "atoms_that_move_A": [["P", 2.24]], "P_at_the_top": {"neighbours_A": {"W": [2.17, 2.18, 2.19, 2.2]}, "next_atom_beyond_those_A": 2.75, "Voronoi_volume_A3": 12.1, "Bader_charge_e": -1.01}, "top_over_its_two_ends_eV": {"r²SCAN": [0.47, 0.47]}, "top_over_the_lowest_form_eV": {"r²SCAN": 0.47}}], "lowest_route_in_any_direction": {"hops_in_a_repeat": 2, "repeat_A": 3.17, "highest_hop": 1, "migration_barrier_eV": {"r²SCAN": 0.47, "PBEsol": 0.39, "RPBE": 0.39}}}], "at_the_boundary": [{"defect": "P on a site", "searched": {"PET-MAD": {"starts": 41, "forms": 26}, "r²SCAN": {"forms": 1}}, "forms": [{"form": "A", "P": {"height_A": 0.73, "neighbours_A": {"W": [2.46, 2.47, 2.47, 2.48, 2.51, 2.56, 2.6, 2.62, 2.77, 3.08]}, "next_atom_beyond_those_A": 4.07, "Voronoi_volume_A3": 12.9, "from_the_nearest_W_site_A": 0.71, "Bader_charge_e": -1.3}, "host_atoms_well_off_their_sites": 1, "over_the_lowest_form_eV": {"r²SCAN": 0.0}}], "lowest_form_over_the_lowest_state_of_P_here_eV": {"r²SCAN": 0.0, "PBEsol": 0.0, "RPBE": 0.0}}, {"defect": "P in place of W, with one W vacancy", "searched": {"PET-MAD": {"starts": 296, "forms": 361, "paths": 552}, "r²SCAN": {"forms": 51, "paths": 23, "further_tops_looked_at": 11}}, "forms": [{"form": "A", "P": {"height_A": 0.49, "neighbours_A": {"W": [2.43, 2.46, 2.49, 2.58, 2.61, 2.65, 2.74, 2.75, 3.0]}, "next_atom_beyond_those_A": 3.83, "Voronoi_volume_A3": 15.7, "from_the_nearest_W_site_A": 0.55, "Bader_charge_e": -1.12}, "emptiest_W_site_before_it_was_emptied": {"height_A": 0.0, "neighbours_A": {"W": [2.52, 2.52, 2.62, 2.62, 2.85, 2.85, 2.86, 2.86]}, "next_atom_beyond_those_A": 3.32, "Voronoi_volume_A3": 16.7}, "nearest_atom_to_that_site_now_A": 2.29, "P_to_that_A": 2.34, "host_atoms_well_off_their_sites": 1, "over_the_lowest_form_eV": {"r²SCAN": 0.0}}, {"form": "B", "P": {"height_A": 0.49, "neighbours_A": {"W": [2.43, 2.46, 2.49, 2.58, 2.61, 2.66, 2.74, 2.75, 3.0]}, "next_atom_beyond_those_A": 3.84, "Voronoi_volume_A3": 15.7, "from_the_nearest_W_site_A": 1.2, "Bader_charge_e": -1.12}, "emptiest_W_site_before_it_was_emptied": {"height_A": 0.32, "neighbours_A": {"W": [2.52, 2.58, 2.63, 2.66, 2.74, 2.78, 2.79, 2.94, 3.04]}, "next_atom_beyond_those_A": 3.29, "Voronoi_volume_A3": 16.1}, "nearest_atom_to_that_site_now_A": 1.81, "P_to_that_A": 1.81, "host_atoms_well_off_their_sites": 2, "over_the_lowest_form_eV": {"r²SCAN": 0.02}}, {"form": "C", "P": {"height_A": 0.49, "neighbours_A": {"W": [2.44, 2.46, 2.49, 2.58, 2.61, 2.64, 2.75, 2.75, 3.0]}, "next_atom_beyond_those_A": 3.83, "Voronoi_volume_A3": 15.7, "from_the_nearest_W_site_A": 1.23, "Bader_charge_e": -1.12}, "emptiest_W_site_before_it_was_emptied": {"height_A": 0.32, "neighbours_A": {"W": [2.52, 2.58, 2.63, 2.66, 2.74, 2.78, 2.79, 2.94, 3.04]}, "next_atom_beyond_those_A": 3.29, "Voronoi_volume_A3": 16.1}, "nearest_atom_to_that_site_now_A": 1.37, "P_to_that_A": 6.07, "host_atoms_well_off_their_sites": 3, "over_the_lowest_form_eV": {"r²SCAN": 0.05}}, {"form": "D", "P": {"height_A": 0.54, "neighbours_A": {"W": [2.44, 2.46, 2.48, 2.5, 2.58, 2.6, 2.7, 2.87, 2.87]}, "next_atom_beyond_those_A": 3.98, "Voronoi_volume_A3": 15.0, "from_the_nearest_W_site_A": 1.2, "Bader_charge_e": -1.18}, "emptiest_W_site_before_it_was_emptied": {"height_A": 1.06, "neighbours_A": {"W": [2.62, 2.65, 2.67, 2.68, 2.72, 2.83, 2.85, 3.04, 3.1, 3.12, 3.14, 3.18, 3.38]}, "next_atom_beyond_those_A": 4.21, "Voronoi_volume_A3": 16.3}, "nearest_atom_to_that_site_now_A": 2.39, "P_to_that_A": 2.39, "host_atoms_well_off_their_sites": 3, "over_the_lowest_form_eV": {"r²SCAN": 0.32}}, {"form": "E", "P": {"height_A": 1.04, "neighbours_A": {"W": [2.55, 2.58, 2.58, 2.6, 2.62, 2.82, 2.83, 2.99, 3.01, 3.03]}, "next_atom_beyond_those_A": 3.59, "Voronoi_volume_A3": 15.9, "from_the_nearest_W_site_A": 0.63, "Bader_charge_e": -1.11}, "emptiest_W_site_before_it_was_emptied": {"height_A": 0.32, "neighbours_A": {"W": [2.52, 2.58, 2.63, 2.66, 2.74, 2.78, 2.79, 2.94, 3.04]}, "next_atom_beyond_those_A": 3.29, "Voronoi_volume_A3": 16.1}, "nearest_atom_to_that_site_now_A": 1.5, "P_to_that_A": 3.55, "host_atoms_well_off_their_sites": 3, "over_the_lowest_form_eV": {"r²SCAN": 0.42}}, {"form": "F", "P": {"height_A": 0.04, "neighbours_A": {"W": [2.37, 2.38, 2.44, 2.47, 2.51, 2.55, 2.99, 3.06]}, "next_atom_beyond_those_A": 3.62, "Voronoi_volume_A3": 14.7, "from_the_nearest_W_site_A": 0.93, "Bader_charge_e": -1.22}, "emptiest_W_site_before_it_was_emptied": {"height_A": 1.06, "neighbours_A": {"W": [2.62, 2.65, 2.67, 2.68, 2.72, 2.83, 2.85, 3.04, 3.1, 3.12, 3.14, 3.18, 3.38]}, "next_atom_beyond_those_A": 4.21, "Voronoi_volume_A3": 16.3}, "nearest_atom_to_that_site_now_A": 2.43, "P_to_that_A": 3.69, "over_the_lowest_form_eV": {"r²SCAN": 1.32}}, {"form": "G", "P": {"height_A": 0.04, "neighbours_A": {"W": [2.3, 2.31, 2.46, 2.48, 2.59, 2.64, 2.67, 2.75]}, "next_atom_beyond_those_A": 3.28, "Voronoi_volume_A3": 13.4, "from_the_nearest_W_site_A": 1.64, "Bader_charge_e": -1.35}, "emptiest_W_site_before_it_was_emptied": {"height_A": 1.06, "neighbours_A": {"W": [2.62, 2.67, 2.68, 2.69, 2.73, 2.75, 2.86, 2.94, 3.09, 3.14, 3.15, 3.18, 3.36]}, "next_atom_beyond_those_A": 4.21, "Voronoi_volume_A3": 16.1}, "nearest_atom_to_that_site_now_A": 2.22, "P_to_that_A": 3.41, "host_atoms_well_off_their_sites": 2, "over_the_lowest_form_eV": {"r²SCAN": 1.47}}], "lowest_form_over_the_lowest_state_of_P_here_eV": {"r²SCAN": 1.56, "PBEsol": 1.63, "RPBE": 1.46}, "main_hops": [{"hop": 1, "between_forms": ["D", "F"], "atoms_that_move_A": [["P", 1.93], ["W", 0.99], ["W", 0.88], ["W", 0.8]], "P_at_the_top": {"height_A": 0.19, "neighbours_A": {"W": [2.43, 2.46, 2.46, 2.47, 2.55]}, "next_atom_beyond_those_A": 2.86, "Voronoi_volume_A3": 16.2, "Bader_charge_e": -1.06}, "top_over_its_two_ends_eV": {"r²SCAN": [1.42, 0.42]}, "top_over_the_lowest_form_eV": {"r²SCAN": 1.74}}, {"hop": 2, "between_forms": ["one that isn't listed", "D"], "atoms_that_move_A": [["W", 2.38]], "W_at_the_top": {"height_A": 0.13, "neighbours_A": {"P": [2.39], "W": [2.6, 2.64, 2.68, 2.79, 2.95, 3.03]}, "next_atom_beyond_those_A": 3.34, "Voronoi_volume_A3": 18.8, "Bader_charge_e": 0.2}, "top_over_the_lowest_form_eV": {"r²SCAN": 1.83}}, {"hop": 3, "between_forms": ["F", "F"], "atoms_that_move_A": [["W", 2.2]], "W_at_the_top": {"height_A": 0.3, "neighbours_A": {"W": [2.66, 2.69, 2.91, 2.94, 3.12, 3.12, 3.22, 3.24, 3.33], "P": [2.93]}, "next_atom_beyond_those_A": 3.4, "Voronoi_volume_A3": 20.9, "Bader_charge_e": 0.25}, "top_over_its_two_ends_eV": {"r²SCAN": [0.63, 0.63]}, "top_over_the_lowest_form_eV": {"r²SCAN": 1.96}}, {"hop": 4, "between_forms": ["one that isn't listed", "one that isn't listed"], "atoms_that_move_A": [["W", 2.18], ["W", 1.57], ["W", 1.19]], "W_at_the_top": {"height_A": 1.39, "neighbours_A": {"W": [2.58, 2.68, 2.75, 2.89, 2.9, 2.98, 3.0, 3.11], "P": [2.69]}, "next_atom_beyond_those_A": 3.29, "Voronoi_volume_A3": 18.5, "Bader_charge_e": 0.17}, "top_over_the_lowest_form_eV": {"r²SCAN": 2.6}}, {"hop": 5, "between_forms": ["one that isn't listed", "one that isn't listed"], "atoms_that_move_A": [["W", 2.93]], "W_at_the_top": {"height_A": 2.07, "neighbours_A": {"P": [2.49], "W": [2.6, 2.66, 2.72, 2.77, 2.93, 3.02]}, "next_atom_beyond_those_A": 3.19, "Voronoi_volume_A3": 20.3, "Bader_charge_e": 0.22}, "top_over_the_lowest_form_eV": {"r²SCAN": 2.61}}, {"hop": 6, "between_forms": ["E", "one that isn't listed"], "atoms_that_move_A": [["W", 2.52], ["W", 1.48], ["W", 0.93]], "W_at_the_top": {"height_A": 0.87, "neighbours_A": {"W": [2.47, 2.52, 2.61, 2.67, 2.91, 2.93, 2.95, 3.08]}, "next_atom_beyond_those_A": 3.39, "Voronoi_volume_A3": 17.9, "Bader_charge_e": -0.07}, "top_over_the_lowest_form_eV": {"r²SCAN": 2.65}}, {"hop": 7, "between_forms": ["E", "G"], "atoms_that_move_A": [["P", 3.0], ["W", 1.06]], "P_at_the_top": {"height_A": 0.58, "neighbours_A": {"W": [2.27, 2.31, 2.34, 2.5, 2.54]}, "next_atom_beyond_those_A": 3.23, "Voronoi_volume_A3": 16.6, "Bader_charge_e": -1.02}, "top_over_its_two_ends_eV": {"r²SCAN": [2.23, 1.18]}, "top_over_the_lowest_form_eV": {"r²SCAN": 2.65}}], "lowest_route_along_[001]": {"hops_in_a_repeat": 24, "repeat_A": {"[001]": 12.68, "[1-20]": 0.0}, "highest_hop": 3, "migration_barrier_eV": {"r²SCAN": 1.96, "PBEsol": 1.78, "RPBE": 1.72}}, "lowest_route_along_[1-20]": {"hops_in_a_repeat": 15, "repeat_A": {"[001]": 0.0, "[1-20]": 7.09}, "highest_hop": 7, "migration_barrier_eV": {"r²SCAN": 2.65, "PBEsol": 2.69, "RPBE": 2.41}}}, {"defect": "P as an interstitial, or on a site beside an interstitial W atom", "searched": {"PET-MAD": {"starts": 348, "forms": 132, "paths": 1612}, "r²SCAN": {"forms": 31, "paths": 19, "further_tops_looked_at": 42}}, "forms": [{"form": "A", "P": {"height_A": 1.1, "neighbours_A": {"W": [2.31, 2.31, 2.36, 2.37, 2.42, 2.43, 2.43, 2.71, 2.91]}, "next_atom_beyond_those_A": 3.82, "Voronoi_volume_A3": 11.5, "from_the_nearest_W_site_A": 1.84, "Bader_charge_e": -1.43}, "over_the_lowest_form_eV": {"r²SCAN": 0.0}}, {"form": "B", "P": {"height_A": 1.1, "neighbours_A": {"W": [2.31, 2.31, 2.37, 2.37, 2.42, 2.43, 2.43, 2.71, 2.91]}, "next_atom_beyond_those_A": 3.82, "Voronoi_volume_A3": 11.5, "from_the_nearest_W_site_A": 1.62, "Bader_charge_e": -1.43}, "host_atoms_well_off_their_sites": 1, "over_the_lowest_form_eV": {"r²SCAN": 0.03}}, {"form": "C", "P": {"height_A": 1.1, "neighbours_A": {"W": [2.31, 2.32, 2.36, 2.37, 2.42, 2.43, 2.43, 2.71, 2.91]}, "next_atom_beyond_those_A": 3.83, "Voronoi_volume_A3": 11.5, "from_the_nearest_W_site_A": 1.32, "Bader_charge_e": -1.43}, "host_atoms_well_off_their_sites": 3, "over_the_lowest_form_eV": {"r²SCAN": 0.06}}, {"form": "D", "P": {"height_A": 0.0, "neighbours_A": {"W": [2.26, 2.27, 2.4, 2.4]}, "next_atom_beyond_those_A": 2.76, "Voronoi_volume_A3": 13.5, "from_the_nearest_W_site_A": 1.87, "Bader_charge_e": -1.14}, "over_the_lowest_form_eV": {"r²SCAN": 0.41}}, {"form": "E", "P": {"height_A": 0.01, "neighbours_A": {"W": [2.26, 2.27, 2.39, 2.4]}, "next_atom_beyond_those_A": 2.74, "Voronoi_volume_A3": 13.5, "from_the_nearest_W_site_A": 1.76, "Bader_charge_e": -1.14}, "over_the_lowest_form_eV": {"r²SCAN": 0.51}}, {"form": "F", "P": {"height_A": 0.19, "neighbours_A": {"W": [2.34, 2.37, 2.38, 2.4, 2.42, 2.48, 2.55]}, "next_atom_beyond_those_A": 3.52, "Voronoi_volume_A3": 13.3, "from_the_nearest_W_site_A": 1.52, "Bader_charge_e": -1.23}, "host_atoms_well_off_their_sites": 6, "over_the_lowest_form_eV": {"r²SCAN": 2.13}}, {"form": "G", "P": {"height_A": 0.31, "neighbours_A": {"W": [2.34, 2.39, 2.39, 2.42, 2.47, 2.5, 2.59]}, "next_atom_beyond_those_A": 3.44, "Voronoi_volume_A3": 13.8, "from_the_nearest_W_site_A": 1.36, "Bader_charge_e": -1.18}, "W_atom_farthest_off_a_site": {"height_A": 0.76, "neighbours_A": {"P": [2.5], "W": [2.6, 2.62, 2.63, 2.68, 2.69, 2.88, 2.89, 3.13]}, "next_atom_beyond_those_A": 3.28, "Voronoi_volume_A3": 16.4, "from_the_nearest_W_site_A": 1.45}, "P_to_that_A": 2.5, "host_atoms_well_off_their_sites": 2, "over_the_lowest_form_eV": {"r²SCAN": 2.36}}], "lowest_form_over_the_lowest_state_of_P_here_eV": {"r²SCAN": 1.31, "PBEsol": 1.33, "RPBE": 1.23}, "main_hops": [{"hop": 1, "between_forms": ["one that isn't listed", "one that isn't listed"], "atoms_that_move_A": [["P", 2.56], ["W", 1.24], ["W", 1.13], ["W", 1.08], ["W", 0.94], ["W", 0.89]], "P_at_the_top": {"height_A": 0.44, "neighbours_A": {"W": [2.28, 2.31, 2.39, 2.42, 2.5, 2.62, 2.71]}, "next_atom_beyond_those_A": 3.44, "Voronoi_volume_A3": 14.0, "Bader_charge_e": -1.13}, "top_over_the_lowest_form_eV": {"r²SCAN": 0.87}}, {"hop": 2, "between_forms": ["E", "D"], "atoms_that_move_A": [["P", 3.18]], "P_at_the_top": {"height_A": 0.44, "neighbours_A": {"W": [2.28, 2.31, 2.39, 2.41, 2.5, 2.61, 2.71]}, "next_atom_beyond_those_A": 3.45, "Voronoi_volume_A3": 13.9, "Bader_charge_e": -1.13}, "top_over_its_two_ends_eV": {"r²SCAN": [0.37, 0.47]}, "top_over_the_lowest_form_eV": {"r²SCAN": 0.88}}, {"hop": 3, "between_forms": ["G", "F"], "atoms_that_move_A": [["W", 1.83], ["P", 1.6], ["W", 1.46], ["W", 1.27], ["W", 1.23], ["W", 1.17], ["W", 1.07], ["W", 0.95], ["W", 0.92]], "P_at_the_top": {"height_A": 0.2, "neighbours_A": {"W": [2.27, 2.32, 2.37, 2.49, 2.64, 2.82]}, "next_atom_beyond_those_A": 2.87, "Voronoi_volume_A3": 14.2, "Bader_charge_e": -1.1}, "top_over_its_two_ends_eV": {"r²SCAN": [1.28, 1.51]}, "top_over_the_lowest_form_eV": {"r²SCAN": 3.64}}], "lowest_route_along_[001]": {"hops_in_a_repeat": 8, "repeat_A": {"[001]": 12.68, "[1-20]": 0.0}, "highest_hop": 2, "migration_barrier_eV": {"r²SCAN": 0.88, "PBEsol": 0.84, "RPBE": 0.78}}, "lowest_route_along_[1-20]": {"highest_hop": 3, "migration_barrier_eV": {"r²SCAN": 3.64, "PBEsol": 3.51, "RPBE": 3.26}}}], "result": {"in the perfect crystal": {"carried_in_r²SCAN_by": "P as an interstitial, or on a site beside an interstitial W atom", "activation_energy_eV": {"r²SCAN": 4.9, "PBEsol": 4.85, "RPBE": 4.56}}, "along [001]": {"carried_in_r²SCAN_by": "P as an interstitial, or on a site beside an interstitial W atom", "activation_energy_eV": {"r²SCAN": 2.19, "PBEsol": 2.17, "RPBE": 2.01}}, "along [1-20]": {"carried_in_r²SCAN_by": "P in place of W, with one W vacancy", "activation_energy_eV": {"r²SCAN": 4.21, "PBEsol": 4.33, "RPBE": 3.87}}, "segregation_energy_eV_negative_if_bound": {"r²SCAN": -3.53, "PBEsol": -3.16, "RPBE": -3.2}, "easiest_top_over_the_lowest_state_in_the_perfect_crystal_eV": {"r²SCAN": -1.34, "PBEsol": -0.99, "RPBE": -1.19}, "easiest_direction_less_the_perfect_crystal_eV": {"r²SCAN": -2.71, "PBEsol": -2.68, "RPBE": -2.55}, "agreement": "The methods agree on the sign. In r²SCAN, PBEsol and RPBE the activation energy is lower along the boundary. They span 0.16 eV, or 6% of the largest.", "with_the_segregation_energy_counted": {"about": "That difference plus the segregation energy is the change in the activation energy of the flux of P, while it's dilute and in equilibrium with the perfect crystal. A strongly bound one soon fills its sites, and then gains less.", "easiest_direction_less_the_perfect_crystal_eV": {"r²SCAN": -6.24, "PBEsol": -5.84, "RPBE": -5.75}, "agreement": "The methods agree on the sign. In r²SCAN, PBEsol and RPBE that flux has a lower activation energy along the boundary. They span 0.49 eV, or 8% of the largest."}, "log10_rates": {"about": "The common logarithm of (kT/h) exp(−E/kT), per second, with that activation energy as E. The prefactor is assumed, and entropies and correlation are left out, so it may be off by a few powers of ten.", "at_100_C": {"easiest direction": {"r²SCAN": -16.7, "PBEsol": -16.4, "RPBE": -14.3, "spread": 2.4}, "perfect crystal": {"r²SCAN": -53.3, "PBEsol": -52.6, "RPBE": -48.7, "spread": 4.6}}, "at_400_C": {"easiest direction": {"r²SCAN": -3.2, "PBEsol": -3.1, "RPBE": -1.9, "spread": 1.3}, "perfect crystal": {"r²SCAN": -23.5, "PBEsol": -23.2, "RPBE": -21.0, "spread": 2.5}}}}, "structures": {"of": "P as an interstitial, or on a site beside an interstitial W atom, at the boundary, relaxed in r²SCAN", "cell_A": [[12.676, 0.0, 0.0], [0.0, 7.0861, 0.0], [0.0, 0.0, 26.4684]], "boundary_at_z_A": 13.23, "symbols": "W W W W W W W W W W W W W W W W W W W W W W W W W W W W W W W W W W W W W W W W W W W W W W W W W W W W W W W W W W W W W W W W W W W W W W W W W W W W W W W W W W W W W W W W W W W W W W W W W W W W W W W W W W W W W W W W W W W W W W W W W W W W W W W W W W W W W W W W W W W W W W W W W W P", "lowest_form_A": [[3.17, 1.64, 0.0], [10.77, 1.75, 0.14], [0.67, 1.76, 0.32], [5.54, 4.14, 1.03], [8.75, 4.18, 1.05], [2.37, 4.17, 1.06], [11.91, 4.21, 1.06], [7.13, 6.47, 1.43], [4.02, 6.43, 1.46], [10.3, 6.39, 1.52], [0.83, 6.36, 1.56], [5.5, 6.36, 24.9], [8.72, 6.39, 24.95], [2.32, 6.43, 25.01], [11.88, 6.47, 25.04], [7.11, 4.21, 25.4], [3.97, 4.17, 25.41], [10.26, 4.18, 25.42], [0.79, 4.14, 25.44], [5.67, 1.76, 26.15], [8.24, 1.75, 26.32], [5.56, 1.43, 2.29], [8.78, 1.4, 2.39], [2.38, 1.38, 2.48], [11.9, 1.37, 2.51], [7.16, 3.53, 3.08], [3.96, 3.53, 3.09], [10.34, 3.52, 3.11], [0.8, 3.51, 3.13], [5.57, 5.68, 3.7], [8.73, 5.68, 3.73], [2.4, 5.66, 3.76], [11.9, 5.66, 3.77], [7.14, 0.68, 4.45], [3.99, 0.68, 4.47], [10.31, 0.67, 4.5], [0.81, 0.66, 4.51], [5.56, 2.81, 5.17], [8.73, 2.81, 5.19], [2.39, 2.81, 5.22], [11.9, 2.81, 5.24], [7.14, 4.94, 5.86], [3.98, 4.93, 5.87], [10.31, 4.94, 5.88], [0.81, 4.93, 5.9], [5.56, -0.03, 6.57], [8.72, -0.03, 6.58], [2.4, 7.04, 6.61], [11.89, 7.04, 6.62], [7.14, 2.09, 7.3], [3.98, 2.08, 7.31], [10.3, 2.08, 7.32], [0.8, 2.06, 7.32], [5.56, 4.21, 7.97], [8.72, 4.21, 7.97], [2.4, 4.2, 7.99], [11.88, 4.2, 8.0], [7.14, 6.35, 8.69], [3.98, 6.34, 8.71], [10.3, 6.34, 8.71], [0.8, 6.33, 8.75], [5.56, 1.36, 9.45], [8.71, 1.36, 9.45], [2.39, 1.32, 9.47], [11.89, 1.32, 9.47], [7.13, 3.52, 10.08], [3.98, 3.48, 10.09], [10.29, 3.48, 10.1], [0.8, 3.42, 10.0], [5.55, 5.65, 10.72], [8.72, 5.65, 10.72], [2.45, 5.61, 10.81], [11.82, 5.61, 10.81], [7.13, 0.71, 11.66], [3.92, 0.62, 11.72], [10.35, 0.62, 11.72], [0.79, 0.38, 12.33], [5.54, 2.88, 12.16], [8.72, 2.89, 12.17], [2.39, 2.72, 12.15], [11.87, 2.72, 12.16], [7.12, 5.26, 12.85], [4.7, 5.47, 13.24], [9.54, 5.48, 13.25], [2.26, 5.29, 13.76], [11.98, 5.29, 13.75], [7.13, 2.96, 14.27], [3.94, 2.96, 14.28], [10.31, 2.96, 14.28], [0.79, 2.94, 14.32], [5.58, 0.69, 14.71], [8.68, 0.7, 14.71], [2.39, 0.81, 14.81], [11.86, 0.81, 14.81], [7.12, 5.68, 15.53], [3.95, 5.75, 15.76], [10.29, 5.75, 15.76], [0.78, 5.8, 15.81], [5.53, 3.59, 16.34], [8.71, 3.59, 16.34], [2.36, 3.61, 16.4], [11.88, 3.61, 16.4], [7.12, 1.43, 16.96], [3.95, 1.46, 17.01], [10.28, 1.46, 17.02], [0.78, 1.48, 17.04], [5.55, 6.43, 17.74], [8.69, 6.43, 17.74], [2.37, 6.45, 17.8], [11.86, 6.45, 17.8], [7.12, 4.29, 18.43], [3.95, 4.29, 18.48], [10.29, 4.29, 18.49], [0.78, 4.3, 18.52], [5.53, 2.16, 19.13], [8.7, 2.16, 19.13], [2.36, 2.16, 19.16], [11.87, 2.16, 19.17], [7.12, 7.12, 19.84], [3.95, 7.12, 19.87], [10.28, 0.04, 19.88], [0.77, 0.05, 19.91], [5.53, 5.0, 20.57], [8.7, 5.0, 20.58], [2.36, 5.0, 20.61], [11.87, 5.0, 20.62], [7.12, 2.87, 21.22], [3.95, 2.87, 21.25], [10.28, 2.87, 21.27], [0.77, 2.87, 21.3], [5.53, 0.72, 21.95], [8.7, 0.73, 21.97], [2.35, 0.73, 22.0], [11.86, 0.73, 22.02], [7.11, 5.7, 22.69], [3.94, 5.7, 22.72], [10.28, 5.71, 22.74], [0.77, 5.72, 22.78], [5.54, 3.55, 23.34], [8.68, 3.56, 23.35], [2.37, 3.56, 23.37], [11.86, 3.57, 23.38], [7.11, 1.4, 23.95], [3.96, 1.41, 23.99], [10.22, 1.43, 24.08], [0.78, 1.46, 24.18], [0.79, 4.56, 12.14]], "top_of_the_easiest_route_A": [[3.17, 1.64, 0.0], [10.77, 1.75, 0.14], [0.67, 1.76, 0.32], [5.54, 4.14, 1.03], [8.75, 4.18, 1.05], [2.37, 4.17, 1.06], [11.91, 4.21, 1.06], [7.13, 6.47, 1.43], [4.02, 6.43, 1.46], [10.3, 6.39, 1.52], [0.83, 6.36, 1.56], [5.5, 6.36, 24.9], [8.72, 6.39, 24.95], [2.32, 6.43, 25.01], [11.88, 6.47, 25.04], [7.11, 4.21, 25.4], [3.97, 4.17, 25.41], [10.26, 4.18, 25.42], [0.79, 4.14, 25.44], [5.67, 1.76, 26.15], [8.24, 1.75, 26.32], [5.55, 1.44, 2.29], [8.77, 1.41, 2.39], [2.37, 1.39, 2.47], [11.89, 1.38, 2.51], [7.15, 3.54, 3.08], [3.96, 3.54, 3.09], [10.32, 3.54, 3.11], [0.78, 3.53, 3.12], [5.55, 5.7, 3.7], [8.72, 5.69, 3.73], [2.38, 5.68, 3.74], [11.88, 5.68, 3.77], [7.13, 0.7, 4.45], [3.97, 0.69, 4.46], [10.29, 0.69, 4.49], [0.78, 0.69, 4.5], [5.55, 2.83, 5.17], [8.71, 2.83, 5.2], [2.37, 2.83, 5.2], [11.87, 2.84, 5.23], [7.12, 4.96, 5.86], [3.96, 4.96, 5.86], [10.28, 4.96, 5.88], [0.77, 4.96, 5.88], [5.54, -0.01, 6.56], [8.7, -0.01, 6.6], [2.36, 7.08, 6.58], [11.85, 7.08, 6.62], [7.12, 2.11, 7.3], [3.94, 2.12, 7.28], [10.28, 2.11, 7.32], [0.75, 2.12, 7.3], [5.53, 4.24, 7.96], [8.69, 4.24, 8.0], [2.35, 4.24, 7.96], [11.85, 4.24, 8.01], [7.12, 6.37, 8.7], [3.93, 6.38, 8.66], [10.27, 6.36, 8.74], [0.73, 6.37, 8.7], [5.51, 1.39, 9.4], [8.71, 1.39, 9.44], [2.28, 1.42, 9.35], [11.84, 1.38, 9.5], [7.09, 3.51, 10.11], [3.93, 3.53, 10.06], [10.27, 3.52, 10.12], [0.75, 3.53, 10.1], [5.53, 5.67, 10.69], [8.66, 5.62, 10.83], [2.3, 5.66, 10.68], [11.85, 5.63, 10.91], [7.32, 0.68, 11.57], [3.62, 0.75, 11.42], [10.33, 0.59, 11.8], [0.68, 0.66, 11.78], [5.51, 2.76, 12.17], [8.7, 2.93, 12.19], [2.34, 2.93, 12.17], [11.88, 2.98, 12.2], [6.6, 5.19, 13.21], [3.98, 5.12, 12.76], [9.13, 5.38, 13.41], [1.52, 5.5, 13.21], [11.72, 5.38, 13.55], [7.24, 2.88, 14.35], [3.96, 2.91, 14.33], [10.34, 2.91, 14.32], [0.78, 2.95, 14.3], [5.66, 0.73, 15.0], [8.79, 0.7, 14.82], [2.42, 0.66, 14.78], [11.94, 0.75, 14.8], [7.24, 5.68, 15.7], [3.98, 5.64, 15.55], [10.34, 5.72, 15.79], [0.81, 5.7, 15.72], [5.6, 3.57, 16.38], [8.78, 3.56, 16.4], [2.4, 3.56, 16.36], [11.91, 3.57, 16.39], [7.19, 1.41, 17.07], [3.98, 1.4, 17.02], [10.35, 1.43, 17.05], [0.83, 1.42, 17.02], [5.57, 6.38, 17.76], [8.76, 6.4, 17.79], [2.42, 6.39, 17.74], [11.93, 6.4, 17.79], [7.16, 4.26, 18.48], [3.98, 4.26, 18.45], [10.34, 4.26, 18.52], [0.82, 4.26, 18.5], [5.56, 2.13, 19.15], [8.75, 2.13, 19.17], [2.39, 2.13, 19.15], [11.92, 2.13, 19.17], [7.15, 7.09, 19.87], [3.97, 7.09, 19.85], [10.33, 0.01, 19.9], [0.82, 0.01, 19.9], [5.56, 4.97, 20.58], [8.73, 4.98, 20.61], [2.39, 4.97, 20.6], [11.91, 4.98, 20.62], [7.14, 2.85, 21.24], [3.96, 2.84, 21.24], [10.31, 2.84, 21.29], [0.8, 2.85, 21.29], [5.54, 0.7, 21.96], [8.73, 0.7, 21.98], [2.37, 0.71, 22.0], [11.9, 0.71, 22.03], [7.13, 5.68, 22.71], [3.96, 5.69, 22.71], [10.31, 5.7, 22.75], [0.79, 5.71, 22.77], [5.55, 3.53, 23.34], [8.69, 3.54, 23.36], [2.38, 3.55, 23.37], [11.87, 3.55, 23.39], [7.12, 1.38, 23.96], [3.96, 1.4, 23.99], [10.24, 1.42, 24.09], [0.79, 1.44, 24.18], [5.34, 7.21, 12.79]]}, "notes_on_the_results": {"doubts": ["For P as an interstitial, or on a site beside an interstitial W atom, at the boundary: its highest hop along [1-20] moves 9 atoms at once, by 11.5 Å in all, in a cell only 7.1 Å wide, so its barrier may depend on that width."]}, "run_times": ["search for forms and paths on the learned potential PET-MAD, 38 runs (127 to 147 atoms): 2 to 2,745 s each on 8 vCPUs (AMD EPYC, Intel Xeon).", "search for forms and paths on the learned potential PET-MAD, 3 runs (145 to 147 atoms): 70 to 5,879 s each on 16 vCPUs (AMD EPYC, Intel Xeon).", "force constants on the learned potential PET-MAD, from which DFT's optimiser starts, 28 runs (145 to 147 atoms): 33 to 351 s each on 8 vCPUs (AMD EPYC, Intel Xeon).", "r²SCAN relaxations of forms, paths and saddles in the DFT code, 37 runs (145 to 147 atoms): 8 to 241 s each on one H100.", "r²SCAN single point, with a search for lower electronic states, in the DFT code, 32 runs (127 to 147 atoms): 26 to 48 s each on one H100.", "PBEsol stresses of the perfect crystal, for its lattice, in the DFT code (1 atoms): 4 s on 16 vCPUs (AMD EPYC).", "PBEsol single point, with a search for lower electronic states, in the DFT code, 16 runs (127 to 147 atoms): 13 to 32 s each on one H100.", "RPBE stresses of the perfect crystal, for its lattice, in the DFT code (1 atoms): 5 s on 16 vCPUs (AMD EPYC).", "RPBE single point, with a search for lower electronic states, in the DFT code, 16 runs (127 to 147 atoms): 13 to 25 s each on one H100.", "r²SCAN single point, with a search for lower electronic states, in the DFT code, 2 runs (128 to 146 atoms): 241 to 611 s each on 16 vCPUs (AMD EPYC, Intel Xeon).", "PBEsol single point, with a search for lower electronic states, in the DFT code, 2 runs (128 to 146 atoms): 88 to 849 s each on 16 vCPUs (AMD EPYC, Intel Xeon).", "RPBE single point, with a search for lower electronic states, in the DFT code, 2 runs (128 to 146 atoms): 81 to 449 s each on 16 vCPUs (AMD EPYC, Intel Xeon).", "r²SCAN relaxations of forms, paths and saddles in the DFT code, 9 runs (127 to 129 atoms): 215 to 1,447 s each on 8 vCPUs (AMD EPYC 9755)."]}